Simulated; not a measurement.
{"formula": "Sc2RhGe2", "space_group": "C2/m", "property": "relaxed structure and formation energy", "method": {"name": "r²SCAN", "program": "dft", "known_error": "On alloys and other crystals with few anions or none in our tests, it missed measured formation enthalpies by 0.05 eV per atom and volumes by 1.5% on average. Its competing phases and elements may have used any of our builds. Put on one zero, their energies agreed within 0.13 meV per atom in nine of ten, but about one magnetic run in fifty ended in another state."}, "notes": ["The hull is built from a list of measured and predicted phases of these elements, in the same method. Most of those were relaxed by a learned potential and then loosely by DFT, which in a few left the potential's cell as it was.", "In our tests the cohesive energies of 22 transition metals missed by 0.4 eV per atom on average, and a compound carries its elements' errors in proportion.", "The states at the Fermi level are averaged over about 0.1 eV.", "A label such as Sc1 counts that element's sites, in the structure's order.", "The formation energy is relative to hcp Sc (ferromagnetic in r²SCAN, unlike the real metal; the moments lower that metal by about 40 meV per Sc atom), fcc Rh and diamond Ge."], "structure": {"cell": {"a": 10.203, "b": 4.088, "c": 9.667, "beta": 117.38}, "sites": [["Sc", "4i", 0.0052, 0, 0.3302], ["Sc", "4i", 0.179, 0, 0.1101], ["Rh", "4i", 0.2814, 0, 0.64], ["Ge", "4i", 0.3612, 0, 0.4269], ["Ge", "4i", 0.4715, 0, 0.1182]], "relaxed_in": "r²SCAN", "before_relaxation": {"source": "a calculated one from the Alexandria database", "space_group": "C2/m", "cell": {"a": 10.093, "b": 4.142, "c": 9.718, "beta": 116.34}, "sites": [["Sc", "4i", 0.0043, 0, 0.3288], ["Sc", "4i", 0.1815, 0, 0.1131], ["Rh", "4i", 0.2797, 0, 0.6572], ["Ge", "4i", 0.3591, 0, 0.4364], ["Ge", "4i", 0.4687, 0, 0.1151]]}}, "values": {"formation_energy_eV_per_atom": -0.967, "energy_above_hull_meV_per_atom": 24, "cohesive_energy_eV_per_atom": 5.22, "band_gap_eV": 0.0, "states_at_fermi_level_per_eV_per_atom": 0.41, "unenhanced_sommerfeld_coefficient_mJ_per_K2_per_mol_of_atoms": 0.98, "density_g_per_cm3": 6.27, "volume_Å3_per_atom": 17.9, "magnetic_order": "none", "dimensions_of_bonding": 3, "is_polar": false, "nearest_neighbours_Å": {"Rh–Ge": 2.42, "Sc–Ge": 2.76}, "neighbours": {"Sc1": "6 Ge (2 at 2.80, 2 at 2.91 and 2 at 2.93 Å), 4 Rh (2 at 2.90, 1 at 3.02 and 1 at 3.07 Å) and 4 Sc (1 at 3.33, 1 at 3.34 and 2 at 3.64 Å) [1 more Ge at 3.31 Å]", "Sc2": "6 Ge at 2.76 to 2.97 Å, 2 Rh at 3.05 Å and 7 Sc at 3.27 to 3.78 Å", "Rh": "4 Ge (2 at 2.42, 1 at 2.53 and 1 at 2.54 Å) and 6 Sc at 2.90 to 3.07 Å", "Ge1": "3 Rh (2 at 2.42 and 1 at 2.54 Å), 1 Ge at 2.52 Å and 5 Sc (1 at 2.76, 2 at 2.91 and 2 at 2.93 Å)", "Ge2": "1 Rh at 2.53 Å, 1 Ge at 2.60 Å and 7 Sc at 2.80 to 2.97 Å"}, "shortest_distances_of_other_pairs_Å": {"Rh–Rh": 3.21}, "lowest_mixture_of_other_formulas": [{"formula": "ScRhGe", "space_group": "P-62m", "share_of_atoms": 0.6, "formation_energy_eV_per_atom": -1.055, "structure_is_from": "the Materials Project"}, {"formula": "ScGe", "space_group": "Cmcm", "share_of_atoms": 0.4, "formation_energy_eV_per_atom": -0.895, "structure_is_from": "the Materials Project"}], "energy_above_that_mixture_meV_per_atom": 24}, "notes_on_the_results": {"notes": ["DFT reaches this structure both by itself and after a learned potential has taken the relaxation's first steps. No distortion of lower symmetry was looked for, except any that an order of spins or orbitals brings, so the crystal may be unstable against one.", "Another structure of this formula, one from OQMD in space group P4/mbm, lies 13 meV per atom below the crystal. That structure has a formation energy of −0.980 eV per atom and 17.4 Å³ per atom, and is listed with 10 atoms in its primitive cell. On its own mesh of k-points, that structure's gap is zero in r²SCAN.", "No lower state came from starting with parallel or opposed spins."]}, "run_times": {"relaxation_and_ground_state": ["The learned potential PET-MAD, first guess at the structure, which DFT may not use (10 atoms): 12 s on 4 vCPUs (Intel Xeon).", "r²SCAN single point, 5 runs (10 atoms): from 13 s to 16 s (both of those: 240 k-points, light settings) on 4 vCPUs, summing to 72 s.", "r²SCAN single point, 9 runs: from 9 s (10 atoms, 200 k-points, spin-polarised, light settings) to 39 s (20 atoms, 100 k-points, spin-polarised, light settings) on 16 vCPUs, summing to 2.9 min.", "r²SCAN relaxation, 3 runs (10 atoms): from 11 s (100 k-points, 4 steps) to 19 s (240 k-points, 9 steps) on 16 vCPUs, summing to 42 s.", "r²SCAN single point with band energies (10 atoms, 288 k-points, bands at 346 k-points): 38 s on 16 vCPUs (Intel Xeon).", "Together these used 73 vCPU-minutes."]}}